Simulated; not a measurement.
{"guest": "H", "face": "Mo(110)", "about": "H in place of Mo, from the face inwards. That bears on whether it gathers at the face of a growing film of Mo, or is buried in it. The face was cut from the crystal with a = 3.15 Å.", "method": "Plane-wave PAW DFT in VASP 6.6.1, with its usual datasets at 450 eV. rev-vdW-DF2 made the structures, from the proposals of the learned potential PET-MAD. RPBE, BEEF-vdW and r²SCAN+rVV10 are single points on those, with all lengths scaled to each one's own lattice. The face is an ideal one, in a small cell with no other defect, and energies are electronic unless they say otherwise. The slab is Mo48, 11.1 Å thick with its lowest 16 atoms held, in a cell of 0.56 nm² by 24.6 Å. Its k-mesh is 3×3 for structures and 5×5 for energies, which are extrapolated from a Gaussian smearing of 0.2 eV, and have a dipole correction. The slab's runs have no spin, and each state was tested for a magnet from one start in rev-vdW-DF2. Against rev-vdW-DF2's, lengths are +0.9% in RPBE, +0.6% in BEEF-vdW, +0.0% in r²SCAN+rVV10. The guest is counted from ½ H2, in the gas, and the atom that it replaces from solid Mo.", "search": "One Mo atom was replaced in each of 3 of its planes. At each site, PET-MAD relaxed 32 starts up to 1.5 Å off the site, and DFT the lowest one or two that stayed within 2.4 Å of it and left the other atoms on theirs. Any structure in which whole planes of the film had slid was set aside, even if lower, since these values are for the unfaulted film. The guest may be lower between the atoms, on top of the face, or where a neighbour has filled the site, none of which is sought here, and nor is any barrier.", "known_errors": ["Our check against measurements, mostly quoted ones, had only lone atoms in pure metals, with no halogen and only two on a lattice site. It added the interstitials' zero-point energies. For the deepest H's energy against the enthalpy of solution in the bulk, in 14 cases (H), rev-vdW-DF2 was off by a mean 0.11 eV (24% of their mean size), and by 21% in the changes between them, which met our mark. The first figure is 42% in RPBE, 52% in BEEF-vdW and 23% in r²SCAN+rVV10. For the face's state against the deepest, beside the enthalpy of segregation, in 15 cases (C, S, Si and H), rev-vdW-DF2 was off by a mean 0.29 eV (23% of their mean size), and by 56% in the changes between them, which missed our mark. The first figure is 25% in RPBE, 25% in BEEF-vdW and 30% in r²SCAN+rVV10. Those on a lattice site were off by 0.70 eV (50%) and 0.75 eV (79%), against measurements that we had marked beforehand as weak.", "In random samples, the differences between a case's states and tops moved by a mean 0.01 eV (1% of their mean size) and at most 0.10 eV, in 174 cases, with two more k-points each way in rev-vdW-DF2. Lone atoms' formation energies then moved by a mean 0.01 eV (1% of their mean size) and at most 0.14 eV, in 171 cases. The Bader charges' grid wasn't tested.", "Our DFT code, a second code with its own datasets, differed on the energies between states and tops by a mean 0.02 eV (1% of their mean size) and at most 0.14 eV, in 122 cases, and in r²SCAN+rVV10 by a mean 0.02 eV (1% of their mean size) and at most 0.15 eV, in 122 cases. It didn't repeat the formation energies.", "On lattice sites, a larger slab moved those differences in rev-vdW-DF2 by a mean 0.11 eV (13% of their mean size) and at most 0.53 eV, in 18 cases, and the formation energies by a mean 0.09 eV (5% of their mean size) and at most 0.59 eV, in 20 cases.", "Between the atoms, a larger slab moved those differences in rev-vdW-DF2 by a mean 0.08 eV (4% of their mean size) and at most 0.37 eV, in 9 cases, and the formation energies by a mean 0.05 eV (4% of their mean size) and at most 0.20 eV, in 9 cases.", "With three times the starts, on the same potential, 1 of 119 states and 1 of 15 tops were new or over 0.05 eV lower."], "sites": [{"site_under_the_outermost_atoms_Å": 0.0, "the_guest_lies": "at the side of the vacancy, whose own cost these energies include", "formation_energy_eV": {"rev-vdW-DF2": 0.84, "RPBE": 0.91, "BEEF-vdW": 0.94, "r²SCAN+rVV10": 0.91, "range": "0.10 eV, 11% of their mean size", "signs": "agree"}, "energy_over_that_at_4.4_Å_eV": {"rev-vdW-DF2": -1.67, "RPBE": -1.62, "BEEF-vdW": -1.8, "r²SCAN+rVV10": -1.8, "range": "0.18 eV, 10% of their mean size", "signs": "agree"}, "in_rev-vdW-DF2": {"move_off_the_site_Å": 1.7, "height_over_the_clean_face's_outermost_atoms_Å": 0.87, "nearest_neighbours_Å": {"Mo": [1.9, 1.9]}, "bader_charge_e": -0.42, "largest_move_of_a_film_atom_Å": 0.09, "it_and_its_neighbours_Å": "H 0.00 0.00 0.87; Mo 1.68 -0.23 0.01; Mo -0.77 1.51 0.01"}}, {"site_under_the_outermost_atoms_Å": 2.1, "the_guest_lies": "at the side of the vacancy, whose own cost these energies include", "formation_energy_eV": {"rev-vdW-DF2": 2.51, "RPBE": 2.54, "BEEF-vdW": 2.72, "r²SCAN+rVV10": 2.7, "range": "0.21 eV, 8% of their mean size", "signs": "agree"}, "energy_over_that_at_4.4_Å_eV": {"rev-vdW-DF2": -0.01, "RPBE": 0.01, "BEEF-vdW": -0.02, "r²SCAN+rVV10": -0.01, "range": "0.03 eV, of values near zero", "signs": "too near zero to tell"}, "in_rev-vdW-DF2": {"move_off_the_site_Å": 1.27, "height_over_the_clean_face's_outermost_atoms_Å": -3.06, "nearest_neighbours_Å": {"Mo": [1.9, 2.22, 2.22, 2.25, 2.26]}, "bader_charge_e": -0.36, "largest_move_of_a_film_atom_Å": 0.12, "it_and_its_neighbours_Å": "H 0.00 0.00 -3.06; Mo 0.79 1.11 -4.38; Mo -1.78 0.19 -4.37; Mo 0.78 -1.62 -4.37; Mo -0.49 2.00 -2.14; Mo 2.05 0.19 -2.14"}}, {"site_under_the_outermost_atoms_Å": 4.4, "the_guest_lies": "at the side of the vacancy, whose own cost these energies include", "formation_energy_eV": {"rev-vdW-DF2": 2.51, "RPBE": 2.53, "BEEF-vdW": 2.73, "r²SCAN+rVV10": 2.71, "range": "0.22 eV, 8% of their mean size", "signs": "agree"}, "in_rev-vdW-DF2": {"move_off_the_site_Å": 1.28, "height_over_the_clean_face's_outermost_atoms_Å": -4.48, "nearest_neighbours_Å": {"Mo": [1.91, 2.14, 2.21, 2.26, 2.31]}, "bader_charge_e": -0.36, "largest_move_of_a_film_atom_Å": 0.09, "it_and_its_neighbours_Å": "H 0.00 0.00 -4.48; Mo 1.55 -1.12 -4.40; Mo 0.23 -0.19 -6.60; Mo 1.50 1.63 -4.40; Mo -1.06 -2.00 -4.40; Mo 0.24 -0.20 -2.19"}}], "doubts": ["Some of these results are doubtful; see the notes after them."], "notes_on_the_results": {"doubts": ["The state at 0.0 Å isn't the lowest that was found. A structure with the guest over 2.4 Å from the site lies 0.15 eV lower, in rev-vdW-DF2 on the structures' mesh, and such structures weren't sought for themselves.", "The state at 2.1 Å isn't the lowest that was found. A structure with the guest over 2.4 Å from the site lies 0.39 eV lower, in rev-vdW-DF2 on the structures' mesh, and such structures weren't sought for themselves."]}, "run_times": ["rev-vdW-DF2 single points on a crystal at several volumes in VASP (1 atoms): 353 s on 16 vCPUs (AMD EPYC).", "RPBE single points on a crystal at several volumes in VASP (1 atoms): 25 s on 16 vCPUs (AMD EPYC).", "BEEF-vdW single points on a crystal at several volumes in VASP (1 atoms): 420 s on 16 vCPUs (AMD EPYC).", "r²SCAN+rVV10 single points on a crystal at several volumes in VASP (1 atoms): 94 s on 16 vCPUs (AMD EPYC).", "a search with the learned potential PET-MAD, 4 runs (48 atoms): 31 to 80 s each on 16 vCPUs (AMD EPYC, Intel Xeon).", "rev-vdW-DF2 relaxation of a slab in VASP, with the learned potential PET-MAD choosing the steps, 10 runs (48 atoms): 713 to 4,437 s each on 16 vCPUs (AMD EPYC, Intel Xeon).", "rev-vdW-DF2 single point on a slab in VASP, with Bader's charges by critic2, 6 runs (48 atoms): 657 to 4,039 s each on 16 vCPUs (AMD EPYC).", "RPBE, BEEF-vdW and r²SCAN+rVV10 single points on a slab in VASP, 4 runs (48 atoms): 2,170 to 5,364 s each on 16 vCPUs (AMD EPYC).", "rev-vdW-DF2 test for spin in VASP, 4 runs (48 atoms): 1,898 to 9,503 s each on 16 vCPUs (AMD EPYC).", "rev-vdW-DF2 relaxation of a molecule, and its single points in four functionals, in VASP (2 atoms): 132 s on 16 vCPUs (AMD EPYC)."]}